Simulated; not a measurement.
{"formula": "TlCoF5", "space_group": "C2/c", "property": "band gap", "method": {"name": "HSE06, without phonons or spin–orbit coupling, but for the values that name the coupling", "program": "dft", "known_error": "In our tests on 44 magnetic insulators of 3d metals, HSE06 missed the measured gap, mostly an edge of absorption, by 0.7 eV on average, and was usually too wide."}, "notes": ["Whether the gap is direct is judged in the zone of the magnetic cell, which is twice as large as the crystal's primitive cell and folds its bands.", "That is with the moments along c, and is only an estimate, since a magnet's band edges may be other states in the two methods.", "The remaining notes are on the crystal's structure and ground state.", "r²SCAN+U can choose the wrong magnetic order, or give one to a crystal that really has none."], "values": {"band_gap_eV": 2.02, "gap_type": "direct", "least_direct_gap_eV": 2.02, "band_gap_with_spin_orbit_eV": 2.04, "sizes_of_the_largest_moments_within_atomic_spheres_μB": {"Co": 2.64}}, "structure": {"cell": {"a": 8.924, "b": 6.604, "c": 7.523, "beta": 114.23}, "sites": [["Tl", "4e", 0, 0.4485, 0.25], ["Co", "4a", 0, 0, 0], ["F", "4e", 0, 0.1048, 0.25], ["F", "8f", 0.018, 0.3069, 0.9675], ["F", "8f", 0.2437, 0.0401, 0.6311]], "relaxed_in": "r²SCAN+U (U = 2.3 eV on Co)", "starting_structure": "a calculated one from the Alexandria database"}, "ground_state": {"method": "r²SCAN+U", "program": "dft", "energy_above_hull_meV_per_atom": 25, "band_gap_eV": 1.23, "band_gap_with_spin_orbit_eV": 1.25, "magnetic_order": "antiferromagnetic"}, "notes_on_the_results": {"notes": ["The gap with spin–orbit coupling is HSE06's, plus the 0.02 eV that the coupling adds to the gap in r²SCAN+U on this structure."]}, "run_times": {"this_property": ["HSE06 single point with band energies (28 atoms, 24 k-points, bands at 4 k-points, spin-polarised): 3.0 min on 16 vCPUs (Intel Xeon)."]}}